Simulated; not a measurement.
{"formula": "CaMg(CO3)2", "space_group": "R-3", "property": "the electronic and static permittivities, Born charges and optical vibrations at Γ", "method": {"name": "the dielectric response, starting from the crystal as relaxed in r²SCAN+D4", "program": "our DFT code", "run_in": "r²SCAN+D4", "as_run": ["Our DFT code calculated the response to a field by perturbation theory in r²SCAN, and the vibrations at Γ from displacements in r²SCAN+D4, for the relaxed crystal."], "by_quantity": ["birefringence: r²SCAN, of the electrons alone, at long wavelengths; in size", "electronic permittivity: r²SCAN", "refractive index: r²SCAN, of the electrons alone, at long wavelengths"], "in_general": "Perturbation theory gives the electronic permittivity and, except in most magnets, the Born charges. Where it can't take the ground state's functional, another stands in. Harmonic vibrations give the ions' part. Against measurements, r²SCAN's electronic permittivity was typically 5% off (HSE06's 2%), at worst 31% high or 66% low, and the top frequency 3%. Across 120 crystals, r²SCAN's static permittivity was typically 4% off below 20, and 21% above. Our DFT code gives the electrons' response and force constants. A repeat uses VASP. Our own scripts take slopes where runs give only forces or Berry phases, impose symmetry and sum rules, find the modes, and apply Gonze and Lee's formulas."}, "notes": ["Our DFT code calculated the response to a field by perturbation theory in r²SCAN, and the vibrations at Γ from displacements in r²SCAN+D4, for the relaxed crystal."], "structure": {"cell": {"a": 4.809, "c": 15.912}, "sites": [["Ca", "3a", 0, 0, 0], ["Mg", "3b", 0, 0, 0.5], ["C", "6c", 0, 0, 0.2424], ["O", "18f", 0.0338, 0.2825, 0.2436]], "relaxed_in": "r²SCAN+D4", "starting_structure": "a measured one from the Crystallography Open Database"}, "values": {"electronic_permittivity": "2.66 (in r²SCAN)", "static_permittivity": 7.4, "refractive_index": "1.63 (in r²SCAN)", "birefringence": "0.172 (in r²SCAN)", "lowest_optical_vibration_at_Γ_in_cm⁻¹": 153, "highest_vibration_at_Γ_without_the_longitudinal_shift_in_cm⁻¹": 1453, "highest_vibration_at_Γ_with_the_longitudinal_shift_in_cm⁻¹": 1585}, "notes_on_the_results": {"notes": ["Electronic permittivity ε∞, with the ions held: 2.84 in the plane of a and b and 2.29 along c, with a mean of 2.66. Well below the gap and above the vibrations, the mean gives a refractive index of 1.630, and the birefringence is 0.172, with the lower index for a field along c.", "Born charges in e, as means over directions: Ca +2.45, Mg +2.25, C +2.22 (principal values +0.42, +3.12 and +3.12), O −1.52 (principal values −2.46, −1.28 and −0.82).", "Static permittivity, with the ions free and the cell held: 7.99 in the plane of a and b and 6.34 along c, with a mean of 7.44. Of the 4.79 that the ions add to the mean, 1.38 comes from the vibration at 153 cm⁻¹ (kinetic energy 59% O and 36% Ca), 1.18 from that at 358 cm⁻¹ (63% Mg and 31% O) and 0.88 from that at 155 cm⁻¹ (69% O and 26% Ca). The polar vibrations' mean frequency, weighted by what each adds and taken over inverse squares, is 204 cm⁻¹.", "Optical vibrations at Γ, without the longitudinal shift, run from 153 to 1453 cm⁻¹, and number 27. The lowest one's kinetic energy is 59% O and 36% Ca, and the highest one's 74% C and 26% O. With the field that a long polar wave brings, the highest frequency in any direction is 1585 cm⁻¹."]}, "run_times": {"this_calculation": ["Our DFT code, r²SCAN+D4 finite-difference Γ-point phonons with their ground state (10 atoms, 98 k-points): 2.1 min on 16 vCPUs (Intel Xeon).", "Our DFT code, r²SCAN DFPT permittivity and Born charges with their ground state (10 atoms, 98 k-points): 20 s on 16 vCPUs (Intel Xeon).", "Together these used 39 vCPU-minutes."]}}